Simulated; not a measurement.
{"formula": "Cu2Ge0.733Sn0.267Te3", "space_group": "Imm2", "property": "random alloy", "of": {"alloy": "Cu2Ge1-xSnxTe3", "x": 0.267}, "method": {"name": "r²SCAN+rVV10 on a special quasirandom cell of 90 atoms, at 0 K and without the entropy of mixing", "program": "The DFT code, and icet 4.0 for the arrangement", "known_error": "We have no test on such alloys, and in our tests on six alloys of two metals, the mixing energy missed the measured or fitted one by 17 meV per atom on average, and by 48 in Cu–Au."}, "notes": ["In our tests two codes' mixing energies differed by up to 1.3 meV per atom, which here would be 0.04 eV in the interaction parameter.", "Neither end member was found to have moments, and the cell was calculated without spin.", "The cell holds only 4 Sn atoms, so it is a rough stand-in for a random alloy.", "The distances are means over each shared site's 4 nearest atoms.", "Our list of phases has no other structure of this formula, so none was compared."], "values": {"mixing_energy_meV_per_atom": 1.7, "interaction_parameter_eV_per_shared_site": 0.052, "formation_energy_eV_per_atom": -0.109, "density_g_per_cm3": 6.13, "volume_Å3_per_atom": 26.86, "volume_above_vegards_law_percent": 0.0, "mean_nearest_neighbour_distances_Å": {"Ge–Te": 2.66, "Sn–Te": 2.8}}, "structure": {"cell": {"a": 4.284, "b": 12.678, "c": 5.936}, "sites": [["Cu", "4d", 0, 0.3319, 0], [{"Ge": 0.733, "Sn": 0.267}, "2a", 0, 0, 0.0256], ["Te", "2b", 0, 0.5, 0.2375], ["Te", "4d", 0, 0.175, 0.2698]], "relaxed_in": "r²SCAN+rVV10", "starting_structure": "one between the relaxed Cu2GeTe3 and Cu2SnTe3, both begun in the structure of Cu2GeTe3, which is a calculated one from the Materials Project"}, "ground_state": {"method": "r²SCAN+rVV10", "program": "dft", "energy_above_hull_meV_per_atom": 22}, "notes_on_the_results": {"notes": ["Among measured and predicted phases the hull is of Cu3GeTe4 (I-42m), SnTe (Fm-3m) and GeTe (R-3m), and lies 20 meV per atom below the end members in this structure, from which the mixing energy is taken.", "The mixing energy takes the end members on the cell's own k-points, and would be 1.6 meV per atom with them on their usual meshes. In our tests on small cells of metals, the k-points left errors of up to 4 meV per atom in the mixing energy.", "The structure is the supercell's average, in Cu2GeTe3's symmetry, and the atoms lie up to 0.13 Å from its sites. A learned potential took the relaxation's first steps, and DFT finished it.", "The formation energy is relative to fcc Cu, diamond Ge, grey Sn and trigonal Te."]}, "run_times": {"this_property": ["r²SCAN+rVV10 single point, 12 runs (6 atoms): from 13 s (192 k-points, light settings) to 1.7 min (192 k-points, spin-polarised, light settings) on 4 vCPUs (Intel Xeon), summing to 9.2 min.", "r²SCAN+rVV10 single point (90 atoms, 48 k-points): 42 min on 32 vCPUs (AMD EPYC).", "r²SCAN+rVV10 single point, 2 runs (6 atoms, 720 k-points): 34 to 46 s each on 16 vCPUs.", "r²SCAN+rVV10 relaxation, 3 runs: from 35 s (6 atoms, 240 k-points, 5 steps) to 84 min (90 atoms, 2×2×2 k-mesh, 7 steps) on 16 vCPUs, summing to 86 min.", "r²SCAN+rVV10 single point with band energies, 4 runs (6 atoms): from 17 s (320 k-points, bands at 233 k-points) to 61 s (243 k-points, bands at 712 k-points) on 16 vCPUs (Intel Xeon), summing to 2.2 min.", "r²SCAN+rVV10 single point with band energies, 4 runs (6 atoms): from 24 s (15 k-points, bands at 5 k-points) to 45 s (243 k-points, bands at 15 k-points) on 4 vCPUs (Intel Xeon), summing to 2.1 min.", "r²SCAN+rVV10 single point with density of states (6 atoms, 135 k-points, 1,080-point k-mesh for the density of states): 25 s on 16 vCPUs (Intel Xeon).", "r²SCAN+rVV10+SOC single point with density of states (6 atoms, 135 k-points, 1,080-point k-mesh for the density of states): 74 s on 16 vCPUs (Intel Xeon).", "r²SCAN+rVV10+SOC single point with band energies (6 atoms, 135 k-points, bands at 11 k-points): 46 s on 16 vCPUs (Intel Xeon).", "r²SCAN+rVV10+SOC single point with band energies (6 atoms, 15 k-points, bands at 5 k-points): 82 s on 4 vCPUs (Intel Xeon).", "The learned potential PET-MAD, first guess at the structure, which DFT may not use (6 atoms): 16 s on 4 vCPUs (AMD EPYC).", "The learned potential PET-MAD, relaxations of the shaken end members, with the choice of their supercell (90 atoms): 58 s on 4 vCPUs (AMD EPYC).", "HSE06 single point with band energies, 3 runs (6 atoms, bands at 5 k-points): from 2.0 min to 2.5 min (both of those: 135 k-points) on 16 vCPUs, summing to 6.5 min.", "icet and the learned potential PET-MAD, search for a special quasirandom structure, and its relaxation to start DFT from (90 atoms): 48 s on 4 vCPUs (AMD EPYC).", "Together these used 50 vCPU-hours.", "Of these, the runs added for a random alloy's supercell used 49 vCPU-hours.", "Its runs, timed or not, include those on its pure end members."]}}